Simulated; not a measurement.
{"formula": "Ag2MgSiS4", "space_group": "I-42m", "property": "phonon spectrum", "method": {"name": "harmonic phonons by finite displacements in r²SCAN", "program": "The DFT code for the forces and phonopy 4.13 for the interpolation, with our own scripts for the force constants and sums", "known_error": "In our tests of r²SCAN on insulators without moments, the highest optical frequency at Γ, without any longitudinal shift, was typically 1.3% from the measured one (91 crystals) and the entropy at 298 K 1.2% (62), with nine in ten within about 6 and 4%, but one soft polar mode was 30% too low."}, "notes": ["The force constants are from frozen waves at 4 distinct wavevectors, on a superlattice that is at least 10 Å across.", "The LO–TO splitting is from Born charges and ε∞ found by perturbation theory with r²SCAN.", "The optical frequencies at Γ are without the shift of the longitudinal modes.", "The sums over the modes are given whether or not the crystal survives to each temperature, and leave out anharmonicity and thermal expansion.", "An instability between the calculated wavevectors could be missed, as could a weak one to a uniform strain.", "The Debye temperature is that of a Debye spectrum with the same mean frequency, and can lie far from the usual one, which rests on the sound waves.", "The dispersion's lines are in the reciprocal axes of the conventional cell, and run from Γ up to the wave that doubles the primitive cell. A point with * is interpolated, which is least sure for the lowest branches, and can make a real mode imaginary. At ζ = 0 the longitudinal modes have their shift for that direction.", "Wavevectors q are in the reciprocal axes of the conventional cell.", "The remaining notes are on the crystal's structure and ground state.", "r²SCAN puts Cu's and Ag's filled d levels too high, so such a compound's gap is typically 0.6 to 1.1 eV too narrow, and can close."], "structure": {"cell": {"a": 5.467, "c": 11.603}, "sites": [["Ag", "4d", 0, 0.5, 0.25], ["Mg", "2a", 0, 0, 0], ["Si", "2b", 0, 0, 0.5], ["S", "8i", 0.2238, 0.2238, 0.3916]], "relaxed_in": "r²SCAN", "starting_structure": "a calculated one, made by putting other elements into a structure from the Materials Project or the Crystallography Open Database and relaxing it with the learned potential PET-OMat"}, "values": {"has_imaginary_modes": false, "highest_frequency_cm-1": 544, "optical_frequencies_at_gamma_cm-1": [50, 50, 59, 67, 67, 149, 173, 189, 189, 233, 260, 260, 279, 284, 313, 313, 343, 389, 481, 481, 504], "highest_longitudinal_frequency_at_gamma_cm-1": 543, "frequencies_at_zone_boundary_cm-1": {"q = (1/2, 0, 1/2)": [30, 33, 44, 50, 62, 67, 106, 160, 174, 174, 178, 187, 222, 238, 255, 265, 276, 298, 324, 349, 400, 492, 496, 512], "q = (1/2, 1/2, 0)": [31, 40, 46, 51, 59, 70, 88, 89, 151, 175, 192, 206, 210, 223, 286, 286, 297, 314, 314, 323, 393, 499, 506, 506], "q = (0, 0, 1)": [33, 33, 39, 47, 47, 87, 87, 97, 136, 173, 190, 190, 248, 255, 255, 273, 278, 314, 314, 343, 387, 486, 486, 544]}, "dispersion_cm-1": {"(ζ, 0, 0)": {"ζ = 0": [0, 0, 0, 50, 50, 59, 67, 68, 149, 173, 189, 201, 233, 260, 262, 279, 284, 313, 335, 343, 389, 481, 504, 516], "ζ = 1/4*": [26, 35, 45, 48, 52, 62, 87, 101, 148, 172, 192, 207, 224, 246, 262, 273, 281, 303, 332, 347, 395, 487, 499, 514], "ζ = 1/2*": [29, 32, 46, 53, 58, 68, 105, 162, 173, 173, 183, 184, 221, 238, 258, 263, 276, 297, 325, 349, 400, 493, 500, 508], "ζ = 3/4*": [31, 33, 39, 51, 57, 79, 100, 130, 145, 171, 191, 201, 231, 247, 265, 265, 273, 305, 317, 347, 394, 489, 495, 525], "ζ = 1": [33, 33, 39, 47, 47, 87, 87, 97, 136, 173, 190, 190, 248, 255, 255, 273, 278, 314, 314, 343, 387, 486, 486, 544]}, "(ζ, ζ, 0)": {"ζ = 0": [0, 0, 0, 50, 50, 59, 67, 68, 149, 173, 189, 201, 233, 260, 262, 279, 284, 313, 335, 343, 389, 481, 504, 516], "ζ = 1/8*": [20, 30, 38, 50, 55, 58, 70, 89, 148, 173, 191, 204, 227, 254, 259, 278, 282, 313, 322, 352, 392, 485, 501, 514], "ζ = 1/4*": [31, 45, 47, 50, 56, 61, 79, 119, 158, 176, 190, 195, 213, 250, 250, 281, 282, 314, 315, 351, 396, 493, 498, 510], "ζ = 3/8*": [34, 40, 48, 53, 56, 71, 86, 108, 156, 171, 197, 198, 204, 234, 271, 285, 287, 314, 316, 337, 394, 499, 502, 506], "ζ = 1/2": [31, 40, 46, 51, 59, 70, 88, 89, 151, 175, 192, 206, 210, 223, 286, 286, 297, 314, 314, 323, 393, 499, 506, 506]}, "(0, 0, ζ)": {"ζ = 0": [0, 0, 0, 50, 50, 59, 67, 67, 150, 181, 189, 189, 233, 260, 260, 279, 284, 313, 313, 348, 389, 481, 481, 543], "ζ = 1/4*": [16, 16, 33, 50, 50, 57, 69, 69, 149, 180, 189, 189, 235, 259, 259, 279, 283, 313, 313, 348, 388, 482, 482, 543], "ζ = 1/2*": [26, 26, 49, 49, 50, 63, 76, 76, 145, 178, 190, 190, 240, 257, 257, 279, 279, 313, 313, 346, 388, 483, 483, 543], "ζ = 3/4*": [32, 32, 42, 48, 48, 84, 84, 87, 139, 175, 190, 190, 245, 255, 255, 275, 278, 314, 314, 344, 387, 485, 485, 543], "ζ = 1": [33, 33, 39, 47, 47, 87, 87, 97, 136, 173, 190, 190, 248, 255, 255, 273, 278, 314, 314, 343, 387, 486, 486, 544]}}, "density_of_states": {"bin_width_cm-1": 40, "percent_of_modes": [9, 16, 6, 5, 12, 7, 12, 9, 7, 4, 0, 0, 12, 1]}, "mean_frequency_cm-1": 224, "mean_frequency_by_element_cm-1": {"Ag": 68, "Mg": 238, "Si": 381, "S": 258}, "debye_temperature_of_the_mean_frequency_K": 429, "widest_gap_cm-1": 81, "branch_groups": [{"branches": 20, "range_cm-1": [0, 353], "kinetic_energy_percent": {"S": 50, "Ag": 30, "Mg": 15}}, {"branches": 1, "range_cm-1": [387, 400], "kinetic_energy_percent": {"S": 91}}, {"branches": 3, "range_cm-1": [481, 544], "kinetic_energy_percent": {"Si": 63, "S": 36}}], "zero_point_energy_meV_per_atom": 41.6, "vibrational_free_energy_meV_per_atom": {"50 K": 40, "100 K": 36, "200 K": 17, "298 K": -12, "600 K": -141, "1000 K": -369}, "vibrational_entropy_J_per_K_mol_atoms": {"50 K": 5.7, "100 K": 12.5, "200 K": 23.8, "298 K": 32.1, "600 K": 48.4, "1000 K": 60.9}, "isochoric_heat_capacity_J_per_K_mol_atoms": {"50 K": 7.2, "100 K": 12.9, "200 K": 19.5, "298 K": 22.0, "600 K": 24.1, "1000 K": 24.6}, "isochoric_specific_heat_at_298_K_J_per_g_K": 0.444, "mean_on_site_force_constant_N_per_m": {"Ag": 48, "Mg": 95, "Si": 284, "S": 152}, "rms_displacement_along_one_axis_at_298_K_Å": {"Ag": 0.18, "Mg": 0.127, "Si": 0.099, "S": 0.12}, "rms_displacement_along_one_axis_at_0_K_Å": {"Ag": 0.056, "Mg": 0.063, "Si": 0.049, "S": 0.054}, "rms_displacement_by_axis_at_298_K_Å": {"Ag": {"c": 0.146, "perpendicular to c": 0.195}, "Mg": {"c": 0.14, "perpendicular to c": 0.12}, "Si": {"c": 0.102, "perpendicular to c": 0.097}, "S": {"c": 0.119, "perpendicular to c": 0.12}}}, "ground_state": {"method": "r²SCAN", "program": "dft", "energy_above_hull_meV_per_atom": 29, "magnetic_order": "none"}, "notes_on_the_results": {"notes": ["The zone's boundary is listed only where a wave doubles the cell. The softest mode there has 84% of its kinetic energy on Ag and 13% on S, and moves the atoms mostly perpendicular to c. Ag moves furthest."]}, "run_times": {"this_property": ["r²SCAN single point, 11 runs (8 atoms, 128 k-points): 12 to 21 s each on 4 vCPUs (AMD EPYC), summing to 3.3 min.", "r²SCAN single point, 24 runs (16 atoms, 64 k-points): 12 to 19 s each on 16 vCPUs (AMD EPYC), summing to 5.5 min.", "r²SCAN DFPT permittivity and Born charges with their ground state (8 atoms, 75 k-points, further k-points of its own for the field's response): 29 s on 4 vCPUs (AMD EPYC).", "phonopy, phonon spectrum and thermal properties from given force constants (8 atoms): 2 s on 4 vCPUs (Intel Xeon).", "phonopy, phonon density of states from given force constants (8 atoms): 2 s on 4 vCPUs (Intel Xeon).", "phonopy, phonon dispersion from given force constants (8 atoms): 1 s on 4 vCPUs (Intel Xeon).", "Together these used 1.7 vCPU-hours."]}}